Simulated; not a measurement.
{"material": "amorphous SiO₂/largely crystalline HfO₂ with an oxide layer of 50% Mg and 50% Sr", "family": "dipole layers between amorphous silica and largely crystalline hafnia", "design": {"dopant": "Mg", "codopant": "Sr", "share": 50}, "added_cations_1e14_per_cm2": {"Mg": 3.63, "Sr": 3.63}, "method": "Learned potentials made this structure. NEP89 quenched the two films, and PET-MAD relaxed them, and then, with every mass set to 25 u, melted the middle of the stack at 5000 K, held it at 3200 K for 4.5 ps, cooled it to 1400 K in 9 ps and then to 100 K, and relaxed it. r²SCAN at 500 eV (PAW, Γ point, dipole correction) then relaxed it for up to 12 steps, towards 0.12 eV/Å. Atoms tagged 0 stayed where the potentials put them, and those tagged 2 moved as one body. The undoped stacks' and crystalline oxides' values were calculated beforehand in the DFT code, with the same PAW files. A threshold shift is the vacuum step of a blank, which is the same stack with a layer of HfO₂, less this stack's.", "check_against_measurements": "This method missed its check: for six elements, differences between mean shifts were 0.32 V off, where 0.25 was allowed and predicting no change gives 0.44. That supports a large change's direction, and not its size. The other quantities are unchecked. Measured with Sr alone, in other stacks: the most negative of five caps of unknown dose (Kirsch et al., Applied Physics Letters, 2008), whose shifts were 0.25 to 0.6 V in size (Sivasubramani et al., VLSI Symposium 2007).", "limits": "There is no silicon channel, gate metal or fixed charge, and the layer was put at the interface by hand. The potentials have no explicit long-range electrostatics. PET-MAD's energies favour large dipoles more than r²SCAN's do, so it probably exaggerates differences between layers. The slab's free faces can set its gap. The melt's height is fixed by an assumed volume for each oxide, which the added thickness mostly repeats.", "note": "This is one small glass. Its step scatters from glass to glass by 0.6 to 1.2 V, depending on the layer, so only the mean of many is a prediction. A state's shares are as the DFT code divides it among the atoms, and another division would give other shares.", "zero_of_the_shifts": "The blank only adds HfO₂ to HfO₂, which should shift nothing, yet its vacuum step lies 0.26 ± 0.05 V from that of the stack with no layer, for an unknown cause. So the zero of these shifts is unsure by about that much, and those from the blank were mostly more negative than the measured ones.", "threshold_shift_of_all_cells_V": {"mean": -0.717, "standard_error": 0.08, "cells": 128, "mean_from_the_stack_with_no_layer": -0.452}, "r2SCAN": {"vacuum_step_hafnia_less_silica_eV": 0.767, "slab_gap_eV": 3.214, "highest_filled_state_shares": {"O": 0.93, "Si": 0.0, "Hf": 0.04, "Sr": 0.03, "Mg": 0.01}, "lowest_empty_state_shares": {"O": 0.68, "Si": 0.17, "Hf": 0.01, "Sr": 0.09, "Mg": 0.05}, "threshold_shift_V": -2.133, "largest_force_left_eV_per_angstrom": 0.073, "dopants": {"Mg": {"effective_coordination_number": 4.03, "oxygen_bond_angstrom": 2.014, "share_of_its_oxygens_on_Si": 0.67, "share_of_its_oxygens_on_Hf": 0.33}, "Sr": {"effective_coordination_number": 4.79, "oxygen_bond_angstrom": 2.477, "share_of_its_oxygens_on_Si": 0.58, "share_of_its_oxygens_on_Hf": 0.47}}, "Si_O_Si_bridges": 43, "oxygens_on_one_Si": 10, "O_O_bonds": 0}, "structure_from_the_learned_potentials": {"cell_angstrom": [10.5, 10.5, 29.0], "elements": "O O O O O Si Si O Si Si Si Si O O O O O O Si O O O Si O Si Si O Si Si O O O O O O Si O O O O Si O O O O Si Si Si O O O Si Si Si O O O O O O O Si O O O Si O O Si Si O O Hf O O O Hf Hf O O O O Hf O O Hf O O Hf O Hf O O O Hf O O O O O Hf Hf O O O O O O O Hf O O O O O O O Hf Hf Hf Hf O O O O O Hf O O Hf Hf O O Hf Hf O O Hf Hf O Hf Hf O O Sr Mg O Sr Mg O Mg Sr Sr O O O O O O Mg", "tags": "0001110111010010110000111011001110100011000101001010110000100111100011111221121121211121112222111222211222222112111211222111222222121121121112211111111111111111", "positions_angstrom": [[0.65, 7.372, 8.846], [7.923, 1.244, 9.075], [8.606, 9.774, 6.062], [2.426, 3.108, 13.316], [2.728, 9.878, 11.205], [7.975, 6.588, 10.176], [7.054, 9.508, 6.505], [6.881, 6.583, 11.358], [8.172, 2.832, 9.42], [6.89, 6.04, 12.896], [3.577, 5.791, 7.437], [3.376, 9.561, 12.695], [9.646, 9.429, 8.37], [1.666, 3.479, 5.51], [8.873, 7.927, 10.353], [0.365, 2.667, 7.608], [10.161, 4.036, 12.509], [3.261, 5.868, 11.487], [6.63, 6.561, 7.24], [2.725, 1.775, 7.132], [2.504, 6.864, 6.838], [7.392, 6.573, 8.685], [3.454, 2.987, 12.104], [0.708, 1.132, 11.723], [6.427, 3.266, 11.963], [6.426, 0.661, 8.812], [5.701, 0.356, 10.201], [10.069, 4.329, 10.952], [10.016, 9.482, 6.802], [9.395, 3.806, 5.737], [9.574, 2.937, 10.212], [0.905, 5.034, 10.424], [2.824, 10.351, 13.935], [0.58, 0.2, 6.619], [7.253, 4.336, 12.899], [1.262, 1.297, 7.621], [8.175, 3.65, 8.05], [7.003, 2.709, 5.811], [6.936, 3.324, 10.418], [5.328, 6.307, 13.298], [0.353, 3.848, 6.461], [1.536, 0.612, 9.05], [5.041, 6.431, 7.529], [3.949, 1.49, 11.811], [3.737, 4.37, 6.691], [3.682, 6.412, 12.961], [5.783, 1.675, 6.12], [3.136, 2.977, 6.126], [4.917, 3.734, 12.278], [4.432, 2.27, 5.393], [3.283, 7.967, 12.933], [7.929, 3.869, 6.464], [2.508, 4.998, 10.35], [1.398, 0.148, 10.655], [6.676, 9.743, 8.078], [6.801, 7.912, 6.335], [5.627, 1.62, 7.755], [6.175, 0.134, 5.678], [7.984, 6.527, 13.927], [0.434, 5.36, 7.078], [0.163, 8.031, 6.385], [10.168, 8.466, 9.535], [0.3, 9.4, 10.677], [6.539, 1.638, 12.324], [5.062, 9.842, 12.571], [0.928, 6.899, 7.291], [2.892, 5.455, 8.868], [7.207, 5.324, 6.353], [5.315, 0.683, 11.72], [8.684, 0.943, 15.308], [2.896, 3.456, 10.654], [3.042, 5.691, 14.222], [0.235, 2.821, 17.129], [1.58, 0.127, 21.594], [10.325, 8.232, 23.604], [6.737, 6.55, 19.978], [6.853, 7.846, 18.323], [3.328, 1.544, 22.077], [1.636, 6.595, 17.98], [10.219, 1.214, 19.915], [6.829, 0.174, 23.549], [9.986, 1.068, 16.294], [10.326, 6.792, 22.081], [3.53, 8.147, 16.223], [5.196, 3.788, 17.656], [8.796, 4.919, 19.292], [5.076, 7.907, 21.79], [5.03, 6.552, 18.073], [1.472, 0.017, 19.441], [6.688, 7.859, 16.241], [5.077, 9.38, 23.179], [8.588, 5.379, 21.595], [3.327, 0.175, 23.55], [8.574, 7.905, 21.793], [3.418, 2.569, 18.146], [3.394, 1.4, 19.931], [0.231, 4.05, 18.857], [6.823, 8.233, 23.607], [5.077, 2.658, 21.787], [6.828, 5.423, 23.549], [5.077, 4.13, 23.178], [1.669, 5.347, 19.509], [10.161, 7.781, 16.143], [10.33, 5.424, 23.554], [3.327, 5.425, 23.552], [3.328, 8.235, 23.605], [8.588, 0.127, 21.595], [1.579, 5.377, 21.595], [10.329, 0.173, 23.552], [10.295, 7.772, 18.118], [1.64, 1.461, 17.966], [8.578, 2.656, 21.792], [3.347, 6.596, 19.984], [5.172, 9.074, 18.049], [9.055, 1.896, 13.954], [1.576, 7.905, 21.794], [8.553, 6.405, 18.051], [3.296, 7.952, 18.195], [3.326, 6.795, 22.079], [6.825, 6.794, 22.081], [1.578, 9.38, 23.18], [8.674, 3.364, 17.675], [6.94, 4.026, 19.474], [3.318, 4.079, 19.464], [5.082, 0.131, 21.594], [10.329, 2.983, 23.602], [8.578, 9.379, 23.18], [6.826, 2.984, 23.603], [1.58, 2.656, 21.79], [1.58, 4.129, 23.179], [8.662, 10.308, 19.568], [3.33, 2.983, 23.604], [3.282, 9.415, 19.653], [5.184, 5.163, 19.463], [6.826, 1.546, 22.079], [10.343, 6.393, 19.939], [4.969, 1.224, 17.787], [8.581, 4.129, 23.179], [5.077, 10.454, 19.48], [6.987, 1.324, 19.582], [6.805, 2.542, 17.94], [10.329, 1.542, 22.078], [5.078, 5.38, 21.593], [1.487, 9.137, 17.893], [8.91, 0.096, 12.23], [0.563, 2.402, 13.235], [2.274, 3.555, 16.757], [1.428, 9.23, 15.522], [8.408, 7.997, 15.356], [0.13, 3.684, 15.248], [9.042, 4.012, 14.093], [5.336, 9.87, 15.797], [4.973, 6.128, 15.82], [10.348, 9.175, 19.749], [8.91, 5.334, 10.457], [8.489, 9.952, 14.609], [7.334, 1.415, 16.139], [6.85, 9.31, 19.864], [8.544, 9.063, 17.962], [2.002, 4.262, 14.954]]}, "structure_after_r2SCAN": {"cell_angstrom": [10.5, 10.5, 29.0], "elements": "O O O O O Si Si O Si Si Si Si O O O O O O Si O O O Si O Si Si O Si Si O O O O O O Si O O O O Si O O O O Si Si Si O O O Si Si Si O O O O O O O Si O O O Si O O Si Si O O Hf O O O Hf Hf O O O O Hf O O Hf O O Hf O Hf O O O Hf O O O O O Hf Hf O O O O O O O Hf O O O O O O O Hf Hf Hf Hf O O O O O Hf O O Hf Hf O O Hf Hf O O Hf Hf O Hf Hf O O Sr Mg O Sr Mg O Mg Sr Sr O O O O O O Mg", "tags": "0001110111010010110000111011001110100011000101001010110000100111100011111221121121211121112222111222211222222112111211222111222222121121121112211111111111111111", "positions_angstrom": [[0.65, 7.372, 8.846], [7.923, 1.244, 9.075], [8.606, 9.774, 6.062], [2.459, 3.103, 13.318], [2.78, 9.858, 11.105], [8.007, 6.572, 10.156], [7.054, 9.508, 6.505], [6.866, 6.55, 11.274], [8.162, 2.834, 9.423], [6.92, 6.016, 12.809], [3.577, 5.791, 7.437], [3.409, 9.565, 12.602], [9.646, 9.429, 8.37], [1.666, 3.479, 5.51], [8.903, 7.906, 10.348], [0.365, 2.667, 7.608], [10.188, 4.046, 12.495], [3.266, 5.872, 11.428], [6.63, 6.561, 7.24], [2.725, 1.775, 7.132], [2.504, 6.864, 6.838], [7.392, 6.573, 8.685], [3.446, 2.968, 12.091], [0.781, 1.149, 11.709], [6.408, 3.259, 11.927], [6.426, 0.661, 8.812], [5.688, 0.352, 10.179], [10.077, 4.306, 10.947], [10.016, 9.482, 6.802], [9.395, 3.806, 5.737], [9.555, 2.906, 10.225], [0.901, 5.0, 10.368], [2.822, 10.326, 13.837], [0.58, 0.2, 6.619], [7.241, 4.314, 12.851], [1.262, 1.297, 7.621], [8.175, 3.65, 8.05], [7.003, 2.709, 5.811], [6.901, 3.323, 10.373], [5.356, 6.31, 13.192], [0.353, 3.848, 6.461], [1.536, 0.612, 9.05], [5.041, 6.431, 7.529], [3.96, 1.475, 11.791], [3.737, 4.37, 6.691], [3.716, 6.414, 12.893], [5.783, 1.675, 6.12], [3.136, 2.977, 6.126], [4.904, 3.728, 12.242], [4.432, 2.27, 5.393], [3.288, 7.968, 12.841], [7.929, 3.869, 6.464], [2.503, 4.97, 10.338], [1.434, 0.153, 10.647], [6.676, 9.743, 8.078], [6.801, 7.912, 6.335], [5.627, 1.62, 7.755], [6.175, 0.134, 5.678], [8.089, 6.465, 13.756], [0.434, 5.36, 7.078], [0.163, 8.031, 6.385], [10.183, 8.472, 9.541], [0.331, 9.406, 10.667], [6.548, 1.642, 12.29], [5.093, 9.825, 12.517], [0.928, 6.899, 7.291], [2.892, 5.455, 8.868], [7.207, 5.324, 6.353], [5.331, 0.688, 11.704], [8.723, 0.86, 15.114], [2.896, 3.431, 10.631], [3.034, 5.71, 14.132], [0.29, 2.666, 17.01], [1.752, -0.001, 21.212], [10.496, 8.104, 23.222], [7.007, 6.344, 19.605], [7.02, 7.706, 17.99], [3.5, 1.416, 21.696], [1.794, 6.428, 17.583], [10.369, 1.09, 19.469], [7.001, 0.046, 23.167], [9.958, 0.98, 16.157], [10.498, 6.664, 21.699], [3.8, 7.872, 15.921], [5.296, 3.694, 17.288], [8.841, 4.858, 19.01], [5.248, 7.779, 21.409], [5.222, 6.435, 17.815], [1.631, -0.158, 19.05], [6.798, 7.701, 15.933], [5.249, 9.252, 22.797], [8.76, 5.251, 21.213], [3.499, 0.047, 23.169], [8.746, 7.777, 21.411], [3.541, 2.44, 17.862], [3.557, 1.256, 19.569], [0.245, 3.897, 18.694], [6.995, 8.105, 23.225], [5.248, 2.53, 21.405], [7.0, 5.295, 23.168], [5.249, 4.002, 22.796], [1.803, 5.158, 19.106], [10.295, 7.521, 15.782], [10.502, 5.296, 23.172], [3.499, 5.297, 23.17], [3.5, 8.107, 23.223], [8.76, -0.001, 21.213], [1.751, 5.249, 21.213], [10.501, 0.045, 23.17], [10.454, 7.617, 17.768], [1.804, 1.322, 17.621], [8.749, 2.528, 21.41], [3.469, 6.455, 19.6], [5.319, 8.941, 17.73], [9.084, 1.87, 13.813], [1.748, 7.777, 21.412], [8.7, 6.278, 17.669], [3.471, 7.796, 17.905], [3.497, 6.667, 21.698], [6.996, 6.666, 21.699], [1.749, 9.252, 22.798], [8.726, 3.299, 17.337], [7.02, 3.848, 19.181], [3.489, 3.923, 19.216], [5.254, 0.003, 21.212], [10.501, 2.855, 23.22], [8.749, 9.251, 22.798], [6.997, 2.856, 23.222], [1.752, 2.528, 21.408], [1.751, 4.001, 22.797], [8.825, 10.18, 19.176], [3.501, 2.855, 23.222], [3.431, 9.278, 19.315], [5.316, 4.998, 19.15], [6.998, 1.418, 21.697], [10.511, 6.302, 19.545], [5.089, 1.108, 17.45], [8.752, 4.001, 22.797], [5.243, 10.332, 19.127], [7.123, 1.166, 19.224], [6.894, 2.428, 17.628], [10.5, 1.414, 21.696], [5.25, 5.252, 21.211], [1.673, 8.971, 17.48], [8.96, 0.164, 12.1], [0.589, 2.388, 13.321], [2.278, 3.628, 16.742], [1.746, 8.544, 15.07], [8.54, 7.953, 15.15], [0.213, 3.547, 15.116], [9.085, 4.024, 14.097], [5.468, 9.725, 15.51], [5.153, 5.855, 15.64], [10.507, 9.042, 19.36], [8.919, 5.301, 10.412], [8.547, 9.894, 14.365], [7.332, 1.296, 15.86], [7.036, 9.154, 19.502], [8.708, 8.93, 17.552], [2.003, 4.314, 14.944]]}, "run_times": ["melt and quench of 2 cells with the learned potential PET-MAD, 64 runs (160 atoms): 1,977 to 6,755 s each on 4 vCPUs (AMD EPYC, Intel Xeon).", "r²SCAN relaxation, 128 runs (160 atoms): 87 to 1,146 s each on 16 vCPUs (AMD EPYC, Intel Xeon).", "HSE06 single point, 4 runs (160 atoms): 406 to 487 s each on 16 vCPUs (AMD EPYC)."]}